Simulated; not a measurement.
{"formula": "Ag3NiBr8", "space_group": "C2/m", "property": "one free layer's structure and bands, and the energy to peel it off the crystal", "method": {"name": "r²SCAN+U+rVV10 (U = 2.4 eV on Ni)", "program": "dft", "known_error": "Layers with moments or a Hubbard U are all but untested against measurement, and in our tests of r²SCAN+rVV10 on others its exfoliation energies lay within the wide scatter of measurements for three crystals and 35% under the one measurement for a fourth, and of gapless layers only graphene has been compared, whose work function it put 0.3 eV too low."}, "notes": ["The layer's gap and levels depend on the Hubbard U, and on the program: in our tests on three such layers, two programs' gaps differed by 0.03 to 0.5 eV.", "The layer's values leave out spin–orbit coupling.", "The free layer keeps the order of spins that it has within the crystal, though the crystal as a whole is antiferromagnetic, and no other was tried.", "The shortest contact between the crystal's layers is Br–Br.", "The layer was relaxed with about 14 Å of vacuum between its images, keeping its symmetry, and wasn't tested for distortions or unstable vibrations. Its cell is converged to about 0.3% by its stress, with any steps made between relaxations in fixed cells.", "The space group and the ground state are the bulk crystal's, as are the sizes of the errors in the later notes, though their warnings about the method hold for the layer too.", "The remaining notes are on the crystal's structure and ground state.", "r²SCAN+U+rVV10 can choose the wrong magnetic order, or give one to a crystal that really has none."], "caution": "The crystal's structure or ground state is in some doubt; see the notes after the results.", "values": {"exfoliation_energy_meV_per_Å2": 15.5, "exfoliation_energy_meV_per_atom": 68, "layer_band_gap_eV": 0.0, "layer_states_at_fermi_level_per_eV_per_atom": 0.45, "layer_work_function_eV": 6.56, "layer_magnetic_order": "ferromagnetic", "layer_net_moment_μB_per_formula_unit": 3.97, "layer_thickness_between_outermost_nuclei_Å": 3.23, "layer_strain_when_freed_percent": {"least": -0.7, "greatest": 0.0}, "layer_spacing_in_the_crystal_Å": 6.02, "shortest_contact_between_layers_Å": 3.44}, "structure": {"free_layer": {"layer_group_in_its_standard_setting": "c2/m11", "cell": {"a": 7.354, "b": 7.992, "gamma": 117.39}, "columns": ["element", "x", "y", "height_Å", "moment_within_its_sphere_μB"], "atoms": [["Ag", 0.0, 0.0, 0.0, 0.04], ["Ag", 0.0, 0.5, 0.0, 0.3], ["Ag", 0.5, 0.5, 0.0, 0.3], ["Ni", 0.5, 0.0, 0.0, 1.64], ["Br", 0.1889, 0.3778, -1.613, 0.24], ["Br", 0.1957, 0.8772, -1.547, 0.07], ["Br", 0.6815, 0.8772, -1.547, 0.07], ["Br", 0.6594, 0.3188, -1.401, 0.27], ["Br", 0.3406, 0.6812, 1.401, 0.27], ["Br", 0.3185, 0.1227, 1.547, 0.07], ["Br", 0.8043, 0.1227, 1.547, 0.07], ["Br", 0.8111, 0.6222, 1.613, 0.24]], "relaxed_in": "r²SCAN+U+rVV10 (U = 2.4 eV on Ni)"}, "bulk_crystal": {"cell": {"a": 14.195, "b": 7.404, "c": 7.13, "beta": 122.38}, "sites": [["Ag", "2a", 0, 0, 0], ["Ag", "4e", 0.25, 0.25, 0], ["Ni", "2b", 0, 0.5, 0], ["Br", "4i", 0.2601, 0, 0.2651], ["Br", "4i", 0.2772, 0, 0.7656], ["Br", "8j", -0.0064, 0.2544, 0.7461]], "relaxed_in": "r²SCAN+U+rVV10 (U = 2.4 eV on Ni)", "starting_structure": "a calculated one from the Alexandria database"}}, "ground_state": {"method": "r²SCAN+U+rVV10", "program": "dft", "energy_above_hull_meV_per_atom": 25, "magnetic_order": "antiferromagnetic"}, "notes_on_the_results": {"notes": ["Its electrons with a Hubbard U keep the orbitals that they fill in the crystal.", "The remaining notes are on the crystal's structure and ground state.", "The crystal comes out as a metal with its U, which suits insulators: a U favours moments, and an order of charges or orbitals that would open a gap can be missed."]}, "run_times": {"this_property": ["r²SCAN+U+rVV10 single point, 11 runs (spin-polarised): from 66 s (12 atoms, 64 k-points, cell with vacuum) to 43 min (24 atoms, 384 k-points) on 16 vCPUs (Intel Xeon), summing to 2.5 h.", "r²SCAN+U+rVV10 single point (24 atoms, 384 k-points, spin-polarised): 15 min on 32 vCPUs (Intel Xeon).", "r²SCAN+U+rVV10 relaxation in a fixed cell, 4 runs (12 atoms, 64 k-points, spin-polarised, cell with vacuum, 4 steps): 71 s to 2.4 min each on 16 vCPUs (Intel Xeon), summing to 7.4 min.", "r²SCAN+U+rVV10 single point with band energies, 3 runs (12 atoms, 64 k-points, spin-polarised, cell with vacuum): from 2.3 min (bands at 45 k-points) to 3.0 min (bands at 30 k-points) on 16 vCPUs (Intel Xeon), summing to 7.8 min.", "Together these used 53 vCPU-hours."]}}